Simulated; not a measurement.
{"formula": "SbTeAt", "space_group": "C2/m", "property": "spin–orbit splittings at the band edges", "method": {"name": "r²SCAN with spin–orbit coupling", "program": "dft", "known_error": "In our tests on 11 semiconductors with no atom heavier than tellurium, r²SCAN's split-off energies were typically 5% under the measured ones (in Carrier and Wei, arXiv:cond-mat/0403409), while its gaps are usually too narrow, and its spin splittings have had only one test against measurement (Sakano et al., arXiv:1205.3005)."}, "notes": ["The bands, and so the gap, were made self-consistent with spin–orbit coupling, with no atom moved.", "The crystal has an inversion, which with time reversal keeps every level twofold, so no band's spins are split.", "Coordinates of k are in the reciprocal axes of the conventional cell.", "The remaining notes are on the crystal's structure and ground state.", "Nearly all the compounds of At from which the hull is built are copies of like elements' compounds, so a missing competing phase is likelier than usual.", "Spin–orbit coupling, left out unless a result names it, is strong in At. In our r²SCAN tests it raised four astatides' formation energies by 0.2 eV per At atom, lowered KAtF₄'s by as much, and narrowed the astatides' gaps by up to 0.9 eV.", "The ground state's two gaps alone don't show whether spin–orbit coupling has inverted the bands.", "Without spin–orbit coupling, a narrow gap in r²SCAN+rVV10 of a compound of Sb, Te, Hg or Tl can be too wide as well as too narrow.", "With spin–orbit coupling a gap in r²SCAN+rVV10 is usually too narrow, unless the bands are inverted, so it needn't be nearer the real one than the gap without."], "caution": "Some of these results are doubtful; see the notes after them.", "values": {"r²SCAN_gap_without_the_coupling_eV": 0.82, "r²SCAN_gap_with_the_coupling_eV": 0.33, "valence_top_at": "zone-boundary point k = (1, 0, −0.5)", "conduction_bottom_at": "zone-boundary point k = (1, 0, −0.5)", "valence_spin_splitting_meV": 0, "valence_spin_splitting_coefficient_α_eV_Å": 0, "conduction_spin_splitting_meV": 0, "conduction_spin_splitting_coefficient_α_eV_Å": 0}, "structure": {"cell": {"a": 14.016, "b": 4.291, "c": 9.506, "beta": 129.27}, "sites": [["Sb", "4i", 0.1331, 0, 0.258], ["Te", "4i", 0.1768, 0, 0.5931], ["At", "4i", 0.4153, 0, 0.1334]], "relaxed_in": "r²SCAN+rVV10", "starting_structure": "a guess, made by putting other elements into another crystal's structure, with its cell estimated from like compounds, by learned potentials and a fit to DFT's volumes"}, "ground_state": {"method": "r²SCAN+rVV10", "program": "dft", "energy_above_hull_meV_per_atom": 0, "magnetic_order": "none"}, "notes_on_the_results": {"notes": ["In so narrow a gap the coupling may have inverted the bands, which this calculation doesn't check.", "Without the coupling, neither edge is a threefold level that lies clear of the other bands, so no split-off energy is given."]}, "run_times": {"this_property": ["r²SCAN single point, 2 runs (6 atoms): 11 s (48 k-points) and 28 s (200 k-points) on 4 vCPUs (Intel Xeon).", "r²SCAN single point with band energies (6 atoms, 120 k-points, bands at 170 k-points): 14 s on 16 vCPUs (Intel Xeon).", "r²SCAN single point with band energies (6 atoms, 120 k-points, bands at 69 k-points): 36 s on 4 vCPUs (Intel Xeon).", "r²SCAN+SOC single point with band energies (6 atoms, 81 k-points, with a search for the band edges over many further k-points): 6.3 min on 16 vCPUs (Intel Xeon).", "Together these used 1.8 vCPU-hours."]}}